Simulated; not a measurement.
{"formula": "La2YAl3", "space_group": "Cmmm", "property": "optical response and colour of a metal", "method": {"name": "r²SCAN", "program": "dft", "known_error": "In our tests on 21 metals, its reflectance near 633 nm missed the measured one by 4 percentage points in the median, but by 19 to 28 in copper, TiN and AuAl₂, and in an earlier test by 38 in VN."}, "notes": ["The spectrum is that of independent particles, without local fields or spin–orbit coupling. The free electrons' damping isn't calculated, but taken as 0.1 eV. The transitions between bands are smeared by 0.1 eV, and their lifetimes, which would smooth peaks and dips, are left out.", "A reflectance is a flat surface's at normal incidence, and the colour is that of its mirror reflection in daylight. They and ε are means over polarisations. The film is free-standing and has that mean ε, and the sunlight is AM1.5G. The sphere is far smaller than the wavelength, and a value for a range is a mean over photon energy. The dip is the lowest clear local minimum from 390 to 750 nm, and its place is only rough.", "r²SCAN misplaces the f levels of La, so the transitions from or to them are unreliable.", "The lowest plasmon is taken as the first energy at which ε₁ rises through zero with an ε₂ under 2, or under 5 if that zero is sharp. The strongest peak of energy loss can lie far higher. Over 8 eV ε₁ often grazes zero, so the plasmon can be many eV wide, and another zero could have counted. Its energy hasn't been tested against measurement."], "structure": {"cell": {"a": 5.293, "b": 15.922, "c": 7.472}, "sites": [["La", "2a", 0, 0, 0], ["La", "2d", 0, 0, 0.5], ["La", "4i", 0, 0.3385, 0], ["Y", "4j", 0, 0.3329, 0.5], ["Al", "4l", 0, 0.5, 0.267], ["Al", "8n", 0, 0.1719, 0.2659]], "relaxed_in": "r²SCAN", "starting_structure": "a calculated one from the Alexandria database"}, "values": {"unscreened_plasma_energy_of_free_electrons_eV": 3.22, "least_unscreened_plasma_energy_over_polarisations_eV": 3.04, "polarisation_of_plasmon_and_onset": "along a", "lowest_plasmon_eV": 12.46, "interband_onset_eV": null, "reflectance_percent": {"450 nm": 63, "550 nm": 58, "633 nm": 65, "650 nm": 65}, "permittivity_at_633_nm": {"ε1": -8.3, "ε2": 27}, "dip_in_reflectance": {"wavelength_nm": 540, "reflectance_percent": 58}, "interband_ε2": {"0.5 eV": 7.3, "0.75 eV": 20, "1 eV": 35, "1.25 eV": 46, "1.5 eV": 42, "2 eV": 25, "3 eV": 14, "5 eV": 4.4}, "plasmonic_quality_−ε1/ε2_at_633_nm": 0.3, "colour_CIELAB": {"L*": 82, "a*": 4, "b*": -3, "C*": 5}, "sunlight_absorbed_by_an_opaque_piece_percent": 39, "daylight_through_a_10_nm_film_percent": 19, "width_of_hyperbolic_range_eV": 0.0, "absorption_of_a_small_sphere_in_water_um2_per_um3": {"400 to 700 nm": 13, "700 to 1350 nm": 3.0}, "mean_interband_ε2_from_800_to_2500_nm": 32}, "ground_state": {"method": "r²SCAN", "program": "dft", "energy_above_hull_meV_per_atom": 73, "magnetic_order": "none"}, "notes_on_the_results": {"notes": ["The free electrons' plasma energy is 3.22 eV (3.4 along a, 3.2 along b and 3.0 along c). The plasmon is given for light polarised along a, where the crystal conducts best. That polarisation's ε₁ first rises through zero at 0.51 eV, but with an ε₂ of 16 that is too damped to count as a plasmon. The lowest zero that is sharp, or has little loss, is the plasmon at 12.46 eV.", "Up to 8 eV, the mean ε₂ of the transitions between bands has local peaks of 46 at 1.3 eV and 6.5 at 6.4 eV. For light polarised along a, the ε₂ of the transitions between bands is already over 1 at 0.3 eV, the lowest energy that is looked at, so no onset is given. A clear window, in which it stays under 1 just above the plasmon, is looked for only where the plasmon lies under 5 eV.", "Between 0.5 and 5 eV, a small sphere of it in water absorbs with its most prominent peak at 4.56 eV, where its cross-section for each volume is 131 μm² per μm³ and ε is −3.3 + 3.5i. The sphere's plasmon needs ε₁ near −3.5 and a small ε₂."]}, "run_times": {"this_property": ["r²SCAN single point with independent-particle optics (12 atoms, 192 k-points, 96-point k-mesh for the optics, 189 bands, k·p interpolation between the k-points): 2.2 min on 4 vCPUs (AMD EPYC)."]}}